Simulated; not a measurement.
{"formula": "La8Rh2Ir3", "space_group": "C2/m", "property": "relaxed structure and formation energy", "method": {"name": "r²SCAN", "program": "our DFT code", "known_error": "On alloys and other crystals with few anions or none in our tests, it missed measured formation enthalpies by 0.05 eV per atom and volumes by 1.5% on average. Its competing phases and elements may have used any of our builds. Put on one zero, their energies agreed within 0.13 meV per atom in nine of ten, but about one magnetic run in fifty ended in another state."}, "notes": ["A learned potential took the relaxation's first steps, and DFT finished it. No distortion of lower symmetry was looked for, except any that an order of spins or orbitals brings, so the crystal may be unstable against one.", "The values with spin–orbit coupling rest on a further run, with no atom moved. All the others leave it out. In our tests on six compounds, our DFT code and VASP differed by 0.01 eV per atom on average in the coupling's effect on the formation energy.", "The hull is built from a list of measured and predicted phases of these elements, in the same method. Most of those were relaxed by a learned potential and then loosely by DFT, which in a few left the potential's cell as it was.", "In our tests the cohesive energies of 22 transition metals missed by 0.4 eV per atom on average, and a compound carries its elements' errors in proportion.", "The states at the Fermi level are averaged over about 0.1 eV.", "A label such as La1 counts that element's sites, in the structure's order.", "The formation energy is relative to double hcp La, fcc Rh and fcc Ir.", "Our list of phases has no other structure of this formula, so none was compared."], "structure": {"cell": {"a": 13.266, "b": 8.502, "c": 7.135, "beta": 90.18}, "sites": [["La", "4i", 0.1136, 0, 0.6694], ["La", "4i", 0.3839, 0, 0.3323], ["La", "8j", 0.1278, 0.2457, 0.1638], ["Rh", "4i", 0.2522, 0, 0.0091], ["Ir", "2a", 0, 0, 0], ["Ir", "4h", 0, 0.2584, 0.5]], "relaxed_in": "r²SCAN", "before_relaxation": {"source": "a calculated one from the Alexandria database", "space_group": "C2/m", "cell": {"a": 13.252, "b": 8.516, "c": 7.161, "beta": 90.28}, "sites": [["La", "4i", 0.1148, 0, 0.6676], ["La", "4i", 0.3816, 0, 0.3327], ["La", "8j", 0.1264, 0.2477, 0.1638], ["Rh", "4i", 0.2503, 0, 0.0068], ["Ir", "2a", 0, 0, 0], ["Ir", "4h", 0, 0.2584, 0.5]]}}, "values": {"formation_energy_eV_per_atom": -0.692, "energy_above_hull_meV_per_atom": 31, "cohesive_energy_eV_per_atom": 5.59, "band_gap_eV": 0.0, "states_at_fermi_level_per_eV_per_atom": 0.61, "unenhanced_sommerfeld_coefficient_mJ_per_K2_per_mol_of_atoms": 1.45, "density_g_per_cm3": 7.82, "volume_Å3_per_atom": 30.95, "magnetic_order": "none", "formation_energy_with_spin_orbit_eV_per_atom": -0.67, "band_gap_with_spin_orbit_eV": 0.0, "states_at_fermi_level_with_spin_orbit_per_eV_per_atom": 0.62, "dimensions_of_bonding": 3, "is_polar": false, "nearest_neighbours_Å": {"La–Ir": 2.8, "La–Rh": 2.88}, "neighbours": {"La1": "3 Ir (1 at 2.80 and 2 at 2.92 Å), 1 Rh at 3.04 Å and 1 La at 3.86 Å", "La2": "2 Ir at 2.83 Å and 1 Rh at 2.89 Å", "La3": "2 Rh at 2.88 and 2.96 Å and 2 Ir at 2.93 and 2.94 Å", "Rh": "6 La at 2.88 to 3.04 Å", "Ir1": "6 La (2 at 2.80 and 4 at 2.93 Å)", "Ir2": "6 La (2 at 2.83, 2 at 2.92 and 2 at 2.94 Å) [octahedron, angles 83 to 95°]"}, "shortest_distances_of_other_pairs_Å": {"Rh–Ir": 3.35}, "lowest_mixture_of_other_formulas": [{"formula": "La2Ir", "space_group": "Pnma", "share_of_atoms": 0.692, "formation_energy_eV_per_atom": -0.685, "structure_is_from": "Alexandria"}, {"formula": "LaRh", "space_group": "P6_3/mmc", "share_of_atoms": 0.308, "formation_energy_eV_per_atom": -0.812, "structure_is_from": "Alexandria"}], "energy_above_that_mixture_meV_per_atom": 31}, "notes_on_the_results": {"notes": ["No lower state came from starting with parallel spins."]}, "run_times": {"relaxation_and_ground_state": ["The learned potential PET-MAD, first guess at the structure, which DFT may not use (13 atoms): 10 s on 4 vCPUs (AMD EPYC).", "Our DFT code, r²SCAN single point, 2 runs (13 atoms): 20 s (80 k-points, light settings) and 36 s (30 k-points, spin-polarised) on 4 vCPUs (AMD EPYC).", "Our DFT code, r²SCAN single point, 3 runs (13 atoms): from 16 s to 21 s (both of those: 80 k-points, spin-polarised, light settings) on 16 vCPUs (AMD EPYC), summing to 57 s.", "Our DFT code, r²SCAN relaxation (13 atoms, 96 k-points, 7 steps): 25 s on 16 vCPUs (AMD EPYC).", "Our DFT code, r²SCAN single point with band energies (13 atoms, 135 k-points, bands at 179 k-points): 35 s on 16 vCPUs (AMD EPYC).", "Our DFT code, r²SCAN single point with density of states (13 atoms, 50 k-points, 400-point k-mesh for the density of states): 25 s on 16 vCPUs (AMD EPYC).", "Our DFT code, r²SCAN+SOC single point with density of states (13 atoms, 50 k-points, 400-point k-mesh for the density of states): 78 s on 16 vCPUs (AMD EPYC).", "Together these used 63 vCPU-minutes."]}}